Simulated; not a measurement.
{"formula": "SiC", "space_group": "F-43m", "property": "point defect", "of": {"defect": "O on C's site"}, "method": {"name": "HSE06 supercell at one k-point, with the atoms relaxed from where r²SCAN left them after a search in PBEsol, and corrected for its size, with r²SCAN's changes of energy in a larger supercell of 144 atoms", "program": "VASP 6.6.1, with our DFT code for the band gap and the permittivities, and pydefect 0.10.1 for the correction", "known_error": "This sort of defect wasn't checked systematically, but donors' levels deeper than 0.1 eV were 0.3 eV from measured ones on average, and anion vacancies' 0.5 eV; those tests had no larger supercell and no relaxation in the hybrid. This method failed a later check on impurities of many sorts, though it would have passed without the cases in Ge. It missed 11 of 52 measured levels, and we allowed at most a fifth. With each missed one put at a band edge, it was off by 17% of the gap on average, and a guess of mid-gap by 24%. That leaves out 54 more, which it hadn't settled or hadn't been run for. Of the 33 in hosts other than Ge it missed 2, and was off by 9%, against that guess's 24%."}, "notes": ["Charges from +2 to 0 were calculated, in a supercell of 72 atoms whose images lie 9.7 Å apart. There, at one mean-value k-point, away from Γ, VASP relaxed nine defect structures with PBEsol, and then, with r²SCAN, the best at each charge that the defect held. A relaxation stops, often at its first step in the second functional, once it is predicted to gain under 4 meV more in the first or 8 meV in the second, and that gain is counted. One that runs out of steps may have up to 50 meV left. The size correction (after Kumagai and Oba) uses a static permittivity of 9.8.", "Only the nearest neighbours are listed, so longer bonds may be left out.", "The remaining notes are on the crystal's structure and ground state.", "The gap in r²SCAN is typically 20 to 30% too narrow, by our tests."], "caution": "Some of these results are doubtful; see the notes after them.", "values": {"host_band_gap_eV": 2.23, "stable_charges": [2, 1, 0], "further_charges_may_be_stable": true, "transition_levels": [{"charges": "+2/+1", "above_valence_band_eV": null, "below_conduction_band_eV": null}, {"charges": "+1/0", "above_valence_band_eV": null, "below_conduction_band_eV": null}]}, "structure": {"cell": {"a": 4.356}, "sites": [["Si", "4a", 0, 0, 0], ["C", "4c", 0.25, 0.25, 0.25]], "relaxed_in": "r²SCAN", "starting_structure": "a measured one from the Crystallography Open Database"}, "ground_state": {"method": "r²SCAN", "program": "our DFT code", "energy_above_hull_meV_per_atom": 0, "magnetic_order": "none"}, "notes_on_the_results": {"notes": ["VASP then relaxed the perfect cell and three of the defect's structures in HSE06, on the same lattice. The perfect cell's atoms hardly moved. The valence-band top is the perfect cell's highest level, moved by r²SCAN's step from its k-point to the true top, and the gap of 2.2 eV is HSE06's by our DFT code.", "A carrier is widely spread in the hybrid. In so small a cell its exchange with itself and the size correction then make its level too deep, so that isn't settled.", "With r²SCAN, VASP also relaxed the states that are stable or nearly so in a larger supercell, of 144 atoms whose images lie 12.7 Å apart, and corrected them likewise. That changed their energies by −0.02 eV at +2, 0.00 eV at +1 and −0.07 eV at 0. HSE06 wasn't run in that cell, and its energies at those charges are given the same changes.", "As the Fermi level rises through the gap, the defect's charge goes from +2 to +1, then 0. (+2/+1) isn't settled, and came out 1.85 eV above the valence-band top and 0.38 eV below the conduction-band bottom. (+1/0) isn't settled, and came out 2.19 eV above the valence-band top and 0.04 eV below the conduction-band bottom. No negative state was found to be stable in the gap.", "Counting from the valence-band top, the study from r²SCAN's energies, in the same gap, has (+2/+1) at 1.93 eV; (+1/0) not settled.", "At a charge of +2, it has 4 Si at 1.98 to 2.05 Å, where C had 4 Si at 1.89 Å. At a charge of +1, with one unpaired electron and 42% of the atoms' spin on four Si and one O, it has 4 Si at 1.99 to 2.04 Å, where C had 4 Si at 1.89 Å. At a charge of 0, it has 4 Si at 2.00 to 2.05 Å, where C had 4 Si at 1.89 Å.", "The defect's own relaxation in HSE06 gained 0.00 eV at +2, 0.00 eV at +1 and 0.00 eV at 0. At a charge of +1 and 0 a carrier has a wide orbital, which in so small a cell gains up to 0.18 eV too much by exchange with itself, so it may be bound that much less.", "The following capture's numbers are only for information, and aren't settled, since its level isn't. At a charge of +1 the defect can capture a hole from the valence-band top, which frees 1.85 eV. The atoms then move, by 0.2 amu^½ Å in mass-weighted distance, and give 0.12 eV to phonons, so the emission peaks at 1.73 eV. Of that relaxation, 0.09 eV is the correction for the cell's size, mostly for the ions' polarisation beyond it. The motion and its forces are only those within the cell. They relax too little within the cell for the phonons' energy to be told from noise, but by a classical estimate the band is 0.18 eV wide at half its height at 300 K. As it came, that energy is 90 meV, for a Huang–Rhys factor of 1.3, which is only for information. The two states' parabolas cross 6.3 eV up, which is the classical barrier to capture without light. Any error in HSE06's gap passes into these energies.", "No run was made at a negative charge, since the search stops where PBEsol shows no level of the defect's own for more electrons, so such a state isn't ruled out.", "The functionals r²SCAN and HSE06 agree that this defect can turn positive (a donor level), and that it is stable at a charge of +2, +1 and 0. A level counts here however deep it is, and needn't dope the crystal. Further charges may be stable in each. The defect has no settled list of charges in DD-RSH-CAM. No level has a value in two of them. These results aren't independent: each hybrid starts from r²SCAN's structures and spins and tries no other charge, and r²SCAN takes HSE06's band edges.", "Across a series of dopants on C's site in this crystal, r²SCAN, HSE06 and DD-RSH-CAM only partly agree on the trend of the levels that all three give as values. Among 7 dopants, 14 pairs of those levels have the same charges and lie at least 5% of the gap apart in some functional, and all three put 10 of these pairs in the same order. That leaves out any level that one of them doesn't settle, on which they may agree less. On whether a dopant can turn positive, negative, both or neither anywhere in the gap, they agree for 7 of the 7 whose stable charges all three give."]}, "run_times": {"this_property": ["Our DFT code, r²SCAN single point (2 atoms, 432 k-points): 3 s on 4 vCPUs (AMD EPYC).", "Our DFT code, HSE06 single point with band energies (2 atoms, 432 k-points, bands at 1 k-point): 4 s on 16 vCPUs (AMD EPYC).", "Our DFT code, r²SCAN single point with band energies (2 atoms, 10×10×10 k-mesh, bands at 4 k-points): 3 s on 4 vCPUs (AMD EPYC).", "Our DFT code, r²SCAN DFPT Γ-point phonons, permittivity and Born charges with their ground state (2 atoms, 432 k-points, further k-points of its own for the field's response): 5 s on 4 vCPUs (AMD EPYC).", "pydefect, finite-size charge corrections, 13 runs: 2 to 3 s each on 4 vCPUs (AMD EPYC), summing to 29 s.", "Its runs, timed or not, include those on the perfect crystal, and the semilocal search for the defect's structures."]}}